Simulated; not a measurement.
{"material": "amorphous SiO₂/largely crystalline HfO₂ with an oxide layer of Pa, at 3.6×10¹⁴ cations/cm²", "family": "thinner and thicker dipole layers between amorphous silica and largely crystalline hafnia", "design": {"dopant": "Pa", "codopant": null, "share": 50, "cations": 4}, "added_cations_1e14_per_cm2": {"Pa": 3.63}, "method": "Learned potentials made this structure. NEP89 quenched the two films, and PET-MAD relaxed them, and then, with every mass set to 25 u, melted the middle of the stack at 5000 K, held it at 3200 K for 4.5 ps, cooled it to 1400 K in 9 ps and then to 100 K, and relaxed it. r²SCAN at 500 eV (PAW, Γ point, dipole correction) then relaxed it for up to 12 steps, towards 0.12 eV/Å. Atoms tagged 0 stayed where the potentials put them, and those tagged 2 moved as one body. The undoped stacks' and crystalline oxides' values were calculated beforehand in the DFT code, with the same PAW files. A threshold shift is the vacuum step of a blank, which is the same stack with a layer of HfO₂, less this stack's. The blank's layer has as many cations as this one. What HSE06 adds to the blank is taken from a blank with eight. No cell was tested for whether bonds still join the silica to the hafnia.", "check_against_measurements": "At this dose the method failed its check. With La, Al and Y, mean shifts from the blank were 0.165 V off, where predicting no shift gives 0.166, though the three came out in the measured order. From the stack with no layer, which wasn't the check's zero, they were 0.05 V off. The measured values were interpolated or scaled from other doses, and the other elements and quantities are unchecked at this one. No measured shift was compared for Pa.", "limits": "There is no silicon channel, gate metal or fixed charge, and the layer was put at the interface by hand. The potentials have no explicit long-range electrostatics. PET-MAD's energies favour large dipoles more than r²SCAN's do, so it probably exaggerates differences between layers. The slab's free faces can set its gap. The melt's height is fixed by an assumed volume for each oxide, which the added thickness mostly repeats.", "note": "This is one small glass. Its step scatters from glass to glass by 0.6 to 1.2 V, depending on the layer, so only the mean of many is a prediction. A state's shares are as the DFT code divides it among the atoms, and another division would give other shares.", "zero_of_the_shifts": "The blank only adds HfO₂ to HfO₂, which should shift nothing, yet its vacuum step lies 0.21 ± 0.05 V from that of the stack with no layer, for an unknown cause. So the zero of these shifts is unsure by about that much, and those from the blank were mostly more negative than the measured ones.", "threshold_shift_of_all_cells_V": {"mean": -0.233, "standard_error": 0.067, "cells": 126, "mean_from_the_stack_with_no_layer": -0.027}, "r2SCAN": {"vacuum_step_hafnia_less_silica_eV": -0.235, "slab_gap_eV": 2.284, "highest_filled_state_shares": {"Si": 0.0, "O": 0.95, "Hf": 0.05, "Pa": 0.0}, "lowest_empty_state_shares": {"Si": 0.0, "O": 0.09, "Hf": 0.0, "Pa": 0.91}, "threshold_shift_V": -1.086, "largest_force_left_eV_per_angstrom": 0.084, "dopants": {"Pa": {"effective_coordination_number": 5.24, "oxygen_bond_angstrom": 2.158, "share_of_its_oxygens_on_Si": 0.45, "share_of_its_oxygens_on_Hf": 0.5}}, "Si_O_Si_bridges": 42, "oxygens_on_one_Si": 12, "O_O_bonds": 0}, "structure_from_the_learned_potentials": {"cell_angstrom": [10.5, 10.5, 28.0], "elements": "Si Si O O O O Si Si O Si Si Si O O Si O O O O O Si Si Si O Si Si O O Si Si O Si O O O O O Si Si O O O O O O O O O O O Si O Si O O O Si O O O Si O O O O O O O O Si Si O O O O O Hf Hf Hf O O O Hf O O O O O Hf O Hf O Hf O O O O Hf O O Hf O Hf Hf Hf O O Hf Hf O Hf O O O O O Hf O O O O O Hf Hf Hf O Hf O Hf O O O O O O Hf O O O O O Hf O Hf O O Pa Pa O Pa O O O Pa O O O O", "tags": "11101110100010000010101010011111000100001110011001001010010111100110010111211111121212222121212112221222111211222212111221212112221111222222112111111111111111", "positions_angstrom": [[1.157, 3.246, 12.133], [8.004, 1.154, 9.029], [2.028, 5.737, 9.45], [2.651, 1.291, 7.087], [3.859, 8.486, 13.008], [7.756, 9.997, 11.958], [4.549, 7.664, 11.784], [8.625, 1.405, 5.977], [10.219, 0.318, 12.556], [2.862, 2.906, 7.017], [1.826, 6.92, 8.37], [10.411, 3.842, 5.928], [5.326, 3.853, 12.812], [6.499, 3.457, 7.251], [7.624, 4.631, 7.295], [4.256, 3.054, 6.096], [7.015, 5.874, 6.471], [8.949, 10.359, 5.555], [6.119, 7.944, 12.084], [7.37, 8.236, 5.429], [8.935, 0.649, 11.724], [3.783, 0.12, 7.124], [2.413, 4.208, 9.784], [3.461, 9.398, 6.093], [7.6, 8.371, 11.648], [7.291, 8.768, 8.635], [8.755, 1.414, 7.621], [7.27, 8.98, 14.494], [8.551, 3.438, 12.713], [7.261, 4.022, 10.048], [8.011, 1.853, 12.458], [4.75, 4.632, 11.543], [2.096, 7.242, 5.224], [6.136, 8.044, 7.745], [7.091, 1.838, 5.491], [3.475, 3.881, 10.95], [9.135, 4.276, 6.84], [0.604, 6.722, 5.711], [6.324, 7.329, 6.282], [3.176, 3.6, 8.476], [1.863, 1.822, 12.374], [10.136, 3.207, 12.677], [7.209, 2.444, 9.612], [7.843, 4.937, 8.858], [9.776, 2.42, 5.346], [7.703, 8.101, 10.059], [1.69, 8.326, 9.179], [1.421, 3.504, 6.511], [3.222, 7.095, 7.547], [8.153, 4.226, 11.366], [3.409, 7.758, 6.069], [8.639, 8.682, 7.676], [8.7, 8.088, 14.275], [4.869, 7.239, 5.56], [4.118, 8.114, 10.312], [10.0, 7.893, 5.446], [8.78, 8.806, 6.028], [2.587, 10.11, 10.958], [7.026, 10.352, 8.883], [5.813, 4.65, 10.338], [2.292, 3.528, 14.676], [2.125, 10.353, 14.465], [1.09, 3.603, 10.531], [5.224, 0.85, 6.9], [3.758, 9.966, 8.585], [0.894, 2.146, 19.191], [4.275, 6.105, 11.971], [0.204, 5.249, 5.091], [0.657, 6.54, 7.329], [2.991, 9.16, 9.749], [5.748, 2.313, 6.379], [9.15, 0.85, 10.148], [7.189, 4.371, 16.537], [6.28, 2.802, 19.191], [7.817, 2.324, 22.904], [6.192, 2.139, 14.823], [9.062, 5.235, 16.387], [4.732, 4.246, 18.687], [5.124, 7.475, 18.693], [6.339, 0.801, 16.964], [3.204, 7.782, 18.465], [2.567, 5.828, 22.897], [10.211, 7.493, 18.731], [10.259, 2.327, 22.847], [0.653, 0.131, 16.938], [7.819, 5.822, 22.899], [2.56, 9.328, 22.901], [10.213, 7.579, 20.89], [8.964, 7.576, 22.476], [9.933, 9.03, 14.668], [6.377, 9.324, 21.376], [5.719, 6.249, 14.519], [8.964, 0.573, 22.479], [0.901, 5.886, 19.292], [7.49, 4.07, 21.087], [6.058, 8.249, 16.94], [8.418, 0.989, 18.309], [3.711, 0.575, 22.477], [4.963, 0.574, 20.892], [7.492, 0.571, 21.09], [0.494, 4.017, 18.606], [4.964, 7.573, 20.89], [3.711, 7.576, 22.474], [3.713, 4.076, 22.478], [10.294, 0.471, 18.73], [6.228, 9.194, 19.266], [2.708, 4.318, 18.342], [1.127, 5.828, 21.37], [7.286, 9.73, 17.757], [3.173, 7.858, 15.909], [6.377, 5.822, 21.375], [7.491, 7.575, 21.088], [4.963, 4.074, 20.894], [10.214, 0.575, 20.891], [1.028, 9.332, 19.186], [10.26, 5.828, 22.844], [2.457, 5.988, 17.053], [9.091, 9.123, 18.309], [3.52, 0.101, 17.281], [2.241, 7.579, 21.082], [2.242, 0.578, 21.085], [4.54, 5.868, 17.368], [6.376, 2.321, 21.377], [6.849, 0.493, 13.852], [1.124, 9.328, 21.371], [1.031, 2.631, 15.177], [4.51, 1.32, 16.167], [10.255, 9.328, 22.846], [1.128, 2.327, 21.373], [2.566, 2.328, 22.902], [5.998, 5.772, 19.312], [8.712, 6.74, 15.14], [8.861, 6.288, 17.99], [1.941, 4.189, 13.206], [5.002, 9.324, 22.844], [8.964, 4.072, 22.474], [5.008, 2.324, 22.85], [5.01, 5.828, 22.85], [7.812, 9.324, 22.909], [2.242, 4.077, 21.087], [5.021, 3.096, 17.011], [7.322, 2.554, 17.596], [10.214, 4.073, 20.888], [2.162, 9.169, 17.349], [8.014, 4.094, 14.058], [8.658, 7.697, 12.653], [3.376, 0.416, 12.812], [0.128, 0.598, 14.739], [2.946, 4.804, 15.463], [5.014, 8.121, 14.986], [5.0, 10.332, 14.775], [0.911, 7.524, 17.123], [8.572, 0.938, 14.955], [5.786, 4.188, 14.849], [0.582, 4.935, 16.77], [9.223, 3.463, 17.753], [5.354, 0.728, 12.408], [3.555, 2.426, 14.657]]}, "structure_after_r2SCAN": {"cell_angstrom": [10.5, 10.5, 28.0], "elements": "Si Si O O O O Si Si O Si Si Si O O Si O O O O O Si Si Si O Si Si O O Si Si O Si O O O O O Si Si O O O O O O O O O O O Si O Si O O O Si O O O Si O O O O O O O O Si Si O O O O O Hf Hf Hf O O O Hf O O O O O Hf O Hf O Hf O O O O Hf O O Hf O Hf Hf Hf O O Hf Hf O Hf O O O O O Hf O O O O O Hf Hf Hf O Hf O Hf O O O O O O Hf O O O O O Hf O Hf O O Pa Pa O Pa O O O Pa O O O O", "tags": "11101110100010000010101010011111000100001110011001001010010111100110010111211111121212222121212112221222111211222212111221212112221111222222112111111111111111", "positions_angstrom": [[1.101, 3.138, 12.128], [8.009, 1.145, 9.037], [2.012, 5.721, 9.442], [2.651, 1.291, 7.087], [3.85, 8.42, 13.019], [7.702, 9.882, 11.992], [4.508, 7.594, 11.781], [8.625, 1.405, 5.977], [10.127, 0.214, 12.629], [2.862, 2.906, 7.017], [1.826, 6.92, 8.37], [10.411, 3.842, 5.928], [5.265, 3.817, 12.846], [6.499, 3.457, 7.251], [7.624, 4.631, 7.295], [4.256, 3.054, 6.096], [7.015, 5.874, 6.471], [8.949, 10.359, 5.555], [6.09, 7.796, 12.041], [7.37, 8.236, 5.429], [8.867, 0.551, 11.759], [3.783, 0.12, 7.124], [2.39, 4.189, 9.79], [3.461, 9.398, 6.093], [7.565, 8.262, 11.646], [7.291, 8.768, 8.635], [8.755, 1.414, 7.621], [7.142, 8.774, 14.517], [8.481, 3.328, 12.712], [7.249, 4.011, 10.043], [7.931, 1.748, 12.472], [4.716, 4.582, 11.554], [2.096, 7.242, 5.224], [6.136, 8.044, 7.745], [7.091, 1.838, 5.491], [3.453, 3.827, 10.943], [9.135, 4.276, 6.84], [0.604, 6.722, 5.711], [6.324, 7.329, 6.282], [3.176, 3.6, 8.476], [1.837, 1.722, 12.321], [10.07, 3.101, 12.657], [7.207, 2.438, 9.59], [7.843, 4.937, 8.858], [9.776, 2.42, 5.346], [7.701, 8.074, 10.047], [1.69, 8.329, 9.167], [1.421, 3.504, 6.511], [3.222, 7.095, 7.547], [8.128, 4.163, 11.377], [3.409, 7.758, 6.069], [8.639, 8.682, 7.676], [8.583, 7.883, 14.301], [4.869, 7.239, 5.56], [4.097, 8.071, 10.309], [10.0, 7.893, 5.446], [8.78, 8.806, 6.028], [2.619, 10.078, 10.968], [7.026, 10.352, 8.883], [5.8, 4.626, 10.363], [2.197, 3.337, 14.703], [2.01, 10.23, 14.442], [1.068, 3.571, 10.537], [5.224, 0.85, 6.9], [3.758, 9.966, 8.585], [0.728, 1.892, 19.283], [4.186, 6.044, 11.957], [0.204, 5.249, 5.091], [0.657, 6.54, 7.329], [2.999, 9.141, 9.743], [5.748, 2.313, 6.379], [9.116, 0.797, 10.189], [7.089, 4.17, 16.556], [6.145, 2.549, 19.26], [7.663, 2.057, 23.008], [6.102, 1.98, 14.899], [8.95, 5.06, 16.479], [4.593, 4.001, 18.794], [5.008, 7.226, 18.795], [6.201, 0.577, 17.031], [3.101, 7.585, 18.574], [2.413, 5.562, 23.001], [10.093, 7.275, 18.842], [10.104, 2.06, 22.951], [0.504, -0.132, 17.013], [7.665, 5.556, 23.003], [2.406, 9.061, 23.005], [10.058, 7.313, 20.994], [8.809, 7.309, 22.58], [9.798, 8.843, 14.718], [6.222, 9.057, 21.48], [5.531, 6.099, 14.618], [8.81, 0.306, 22.583], [0.737, 5.639, 19.387], [7.336, 3.804, 21.191], [5.919, 8.06, 17.023], [8.299, 0.785, 18.336], [3.556, 0.308, 22.581], [4.808, 0.307, 20.996], [7.338, 0.305, 21.194], [0.365, 3.77, 18.71], [4.809, 7.306, 20.994], [3.556, 7.31, 22.578], [3.559, 3.809, 22.582], [10.15, 0.215, 18.832], [6.084, 8.949, 19.373], [2.565, 4.077, 18.43], [0.973, 5.562, 21.474], [7.14, 9.521, 17.891], [3.072, 7.686, 15.986], [6.223, 5.556, 21.479], [7.337, 7.308, 21.192], [4.808, 3.807, 20.998], [10.06, 0.308, 20.995], [0.9, 9.085, 19.28], [10.105, 5.561, 22.948], [2.326, 5.75, 17.145], [8.924, 8.909, 18.521], [3.37, -0.073, 17.3], [2.086, 7.312, 21.186], [2.088, 0.311, 21.189], [4.39, 5.636, 17.489], [6.222, 2.054, 21.481], [6.764, 0.35, 13.907], [0.97, 9.062, 21.475], [0.947, 2.422, 15.197], [4.404, 1.137, 16.226], [10.101, 9.062, 22.95], [0.973, 2.06, 21.477], [2.411, 2.061, 23.006], [5.868, 5.511, 19.408], [8.606, 6.528, 15.152], [8.703, 6.161, 18.023], [1.863, 4.049, 13.249], [4.847, 9.057, 22.948], [8.81, 3.806, 22.578], [4.853, 2.057, 22.954], [4.855, 5.561, 22.954], [7.658, 9.057, 23.013], [2.087, 3.81, 21.191], [4.91, 2.91, 17.06], [7.192, 2.354, 17.663], [10.059, 3.806, 20.992], [2.059, 8.94, 17.468], [7.877, 3.937, 14.053], [8.589, 7.551, 12.665], [3.312, 0.309, 12.859], [0.027, 0.383, 14.818], [2.831, 4.58, 15.546], [4.907, 7.988, 15.073], [4.909, 10.175, 14.812], [0.809, 7.304, 17.23], [8.484, 0.767, 14.98], [5.691, 4.022, 14.903], [0.451, 4.715, 16.867], [9.066, 3.308, 17.868], [5.281, 0.624, 12.473], [3.485, 2.253, 14.648]]}, "run_times": ["melt and quench of 2 cells with the learned potential PET-MAD, 64 runs (158 atoms): 2,570 to 5,644 s each on 4 vCPUs (AMD EPYC, Intel Xeon).", "r²SCAN relaxation, 128 runs (158 atoms): 248 to 4,506 s each on 16 vCPUs (AMD EPYC, Intel Xeon).", "HSE06 single point, 4 runs (158 atoms): 393 to 903 s each on 16 vCPUs (AMD EPYC, Intel Xeon)."]}